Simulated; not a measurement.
{"formula": "RuOI2", "space_group": "Immm", "property": "orbital make-up of the electronic states", "method": {"name": "r²SCAN+rVV10, with Löwdin's projections of the states", "program": "our DFT code", "known_error": "In our tests on 61 crystals, our DFT code and VASP agreed within 0.05 eV on a centre and 1 point on a share nine times in ten, but another choice of orbitals often changes a share by 10 to 60% of itself, and typically moves a centre by 0.1 eV, or by 0.3 for an early metal's d and 0.7 for a metal's p."}, "notes": ["Our DFT code projects the states on free atoms' orbitals, made orthogonal by Löwdin's method, and our own script averages over energy, so counts and shares are approximate.", "A shell's centre is the mean energy of the middle 80% of its filled states, over all its element's atoms, and its marks are the means around their 10% and 90% points. Its count includes its share of the bonds, so a formally empty shell has one too.", "What a shell has below the lowest energy that is counted, as in the 2s bands of N, O and F, is left out, so its count can be short.", "Energies are from the Fermi level, and states are counted down to −12 eV. A shell may have gaps between its marks, so its centre is a mean and needn't be a level. Weight in a distant band can pull a mark far out, and the centre too.", "Densities of states are of both spins, and are converged to about 5%, except beside narrow peaks and in dips. Those at the Fermi level are averaged over about 0.1 eV, so beside a steep edge they take in its tail.", "The rest of the states lies in shells that aren't named, such as most elements' outer s, or in no orbital, as between the atoms. Most metals' empty p shells aren't projected on, so their neighbours' counts and shares take in part of that weight.", "These states are calculated without spin–orbit coupling, which would split I 5p.", "The remaining notes are on the crystal's structure and ground state.", "Without a U, r²SCAN+rVV10 can turn an insulating oxide or halide with moments into a metal.", "The magnetic orders were compared without spin–orbit coupling, which is strong on Ru, and can change which is lowest.", "r²SCAN+rVV10 can give a metal moments that are too large, or that the real one lacks, and can choose the wrong order."], "structure": {"cell": {"a": 3.736, "b": 4.002, "c": 13.077}, "sites": [["Ru", "2a", 0, 0, 0], ["O", "2b", 0, 0.5, 0.5], ["I", "4j", 0.5, 0, 0.3587]], "relaxed_in": "r²SCAN+rVV10", "starting_structure": "a calculated one, made by putting other elements into a structure from the Materials Project or the Crystallography Open Database and relaxing it with the learned potential PET-OMat"}, "values": {"filled_shells": {"Ru 4d": {"electrons_per_atom": 6.5, "centre_eV": -3.65, "lower_mark_eV": -6.6, "upper_mark_eV": -1.3}, "O 2p": {"electrons_per_atom": 4.7, "centre_eV": -5.11, "lower_mark_eV": -7.7, "upper_mark_eV": -1.7}, "I 5p": {"electrons_per_atom": 5.0, "centre_eV": -3.19, "lower_mark_eV": -5.4, "upper_mark_eV": -1.1}}, "states_at_the_fermi_level_per_eV_per_atom": 0.11, "mean_states_per_eV_per_atom_in_ranges_from_the_fermi_level": {"−1.5 to 0 eV": 0.47, "−0.3 to 0 eV": 0.16, "0 to 0.3 eV": 0.38, "0 to 1.5 eV": 0.74}, "shares_at_the_fermi_level_percent": {"I 5p": 53, "Ru 4d": 38, "O 2p": 5, "the rest": 4}, "states_at_the_fermi_level_per_eV_per_atom_of_its_element": {"Ru 4d": 0.17, "O 2p": 0.024, "I 5p": 0.12}}, "ground_state": {"method": "r²SCAN+rVV10", "program": "our DFT code", "energy_above_hull_meV_per_atom": 52, "magnetic_order": "antiferromagnetic"}, "notes_on_the_results": {"notes": ["Within 1.5 eV of the Fermi level the density of states, per eV and atom and averaged over about 0.1 eV, is highest (1.38) at +0.95 eV. It stays above half of that from +0.28 to +1.18 eV. Within 1.5 eV of the Fermi level it is lowest (0.092) at −0.05 eV.", "The remaining notes are on the crystal's structure and ground state.", "The crystal's relaxation began in space group C2/m with 4 atoms in the primitive cell, and ended within 0.03 Å of the higher symmetry of space group Immm.", "Spin–orbit coupling takes the ground state's density of states at the Fermi level from 0.11 to 0.07 per eV per atom."]}, "run_times": {"this_property": ["Our DFT code, r²SCAN+rVV10 single point with density of states (8 atoms, 294 k-points, 1,560-point k-mesh for the density of states, spin-polarised): 76 s on 16 vCPUs (AMD EPYC)."]}}